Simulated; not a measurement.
{"title": "The residual resistivity of Zr4Al3 (space group P6/mmm) with vacancies on sites of Al, 6.2 for each 100 of all its sites, which is 14% of its Al sites", "composition, at.%": {"Zr": 60.9, "Al": 39.1}, "the perfect crystal": "Zr4Al3 (space group P6/mmm), P6/mmm (191)", "series": ["The residual resistivity of Zr4Al3 (space group P6/mmm) with vacancies on sites of Al", "The residual resistivity of Zr4Al3 (space group P6/mmm) with defects, about 6 for each 100 of all the crystal's sites", "The residual resistivity of aluminides with vacancies on sites of Al, about 6 for each 100 of all the crystal's sites"], "method": "The Kubo–Greenwood formula, summed by our own script on the levels and velocities of plane-wave PAW DFT in VASP 6.6.1, in r²SCAN, PBEsol and LDA, all on structures that PBEsol relaxed at 400 eV on 2×2×2 k-points. Each method has one self-consistent run on each cell, on 8 other inequivalent k-points, at 400 eV, with a Gaussian smearing of 0.1 eV and the PBE PAW datasets Al and Zr_sv. The runs have no spin, and no moments were tried. A periodic cell conducts perfectly by itself, so each one's conductivity, as a mean over directions, was summed with an added scattering rate η of 0.1 to 0.5 eV (a Lorentzian's half width), and fitted to 1/(ρ + aη) + cη. The result is the cells' mean ρ, and the extrapolation is our own. The atoms are at rest, so it leaves out phonons, as well as grain boundaries, surfaces, spin–orbit coupling and localisation beyond the cell.", "structures found by": "Three supercells of different shapes each had 120 Zr and 90 Al sites. In each, 13 random Al atoms were taken out. Each cell was shaken and relaxed on the learned potential PET-MAD, and PBEsol then relaxed its atoms and its cell. The disorder is frozen in, and wasn't annealed. We didn't calculate whether the crystal would hold so much, or would hold it in this form, so a real film may instead have other defects, clusters or a second phase.", "our tests": "We compared about 680 of our results with about 3 defects for each 100 sites, in PBEsol, with the dilute limit by another method and program, which they needn't match exactly. In hosts with ample carriers, about 530 defects with no spin gave a median of 0.99 times that limit, with four fifths between 0.78 and 1.22 times, and all between 0.3 and 2.5. Another 70 weak scatterers, whose limit is under 5 µΩ·cm, gave 0.8 to 2.3 times, and 34 that were run with spin 0.2 to 1.9. In semimetals and other hosts with few carriers, 46 gave 0.1 to 3.3 times. That leaves out the cases that we call unresolved and ten whose guests lay in another place, and no larger amount was compared. The functionals share these errors, so their spread is no bound on them.", "lab check": "This method narrowly passed its lab check on crystals. r²SCAN (or PBEsol, for three with moments) was off by a factor of 1.32 on average, where our limit for passing is 1.35, against the measured residual resistivities of 21 crystals with 2 to 26% of vacancies or solutes. It gave 0.6 to 1.3 times the measured value, but 3.5 times for one nitride whose perfect crystal is unstable. It put in the right order all ten pairs that differ only in amount, and whose measured values differ by over 20%. None had interstitials or exchanged atoms, and none was of NiAl, TiN, Ru, Mo, Rh or Ir.", "doubts": ["Some of these results are doubtful; see the notes after them."], "the methods' range, as % of their mean": 5, "each element's rough share of the states at the Fermi level within the atoms' spheres, in r²SCAN, %": {"Zr": 96, "Al": 4}, "the first cell": {"vectors, Å": [[-13.405, 4.65, -0.007], [2.671, 4.647, -16.02], [-8.039, -13.928, -5.34]], "atoms, Å": [["Al", -17.41, -6.96, -5.35], ["Al", -13.37, -9.25, -5.33], ["Al", -14.7, -6.96, -5.35], ["Al", -12.07, -6.95, -10.71], ["Al", -8.04, -9.29, -10.7], ["Al", -9.39, -6.96, -10.72], ["Al", -11.92, -6.86, -5.36], ["Al", -14.67, -2.31, -16.03], ["Al", -10.77, -4.56, -16.04], ["Al", -14.7, -2.29, -10.68], ["Al", -10.67, -4.58, -10.7], ["Al", -11.98, -2.28, -10.7], ["Al", -14.75, -2.31, -5.36], ["Al", -12.04, -2.38, -5.36], ["Al", -6.69, -6.95, -16.01], ["Al", -16.11, -4.65, -16.03], ["Al", -17.4, -2.3, -16.02], ["Al", -6.69, -6.97, -10.71], ["Al", -16.06, -4.63, -10.69], ["Al", -17.41, -2.31, -10.69], ["Al", -6.84, -7.06, -5.34], ["Al", -16.08, -4.63, -5.35], ["Al", -4.05, -6.96, -5.33], ["Al", -9.42, -2.26, -16.0], ["Al", -5.36, -4.59, -16.0], ["Al", -6.76, -2.28, -16.0], ["Al", -5.35, -4.64, -10.68], ["Al", -6.79, -2.33, -10.67], ["Al", -9.39, -2.37, -5.35], ["Al", -5.39, -4.68, -5.34], ["Al", -6.72, -2.34, -5.33], ["Al", -11.99, 2.31, -16.05], ["Al", -8.12, -0.03, -10.67], ["Al", -9.51, 2.41, -10.67], ["Al", -12.04, 2.33, -5.33], ["Al", -8.01, 0.02, -5.33], ["Al", -9.31, 2.34, -5.33], ["Al", -4.01, -2.21, -15.99], ["Al", -13.37, -0.01, -16.04], ["Al", -14.73, 2.37, -16.04], ["Al", -4.03, -2.32, -10.68], ["Al", -13.37, 0.06, -10.67], ["Al", -14.68, 2.35, -10.69], ["Al", -4.03, -2.33, -5.34], ["Al", -13.39, 0.0, -5.34], ["Al", -1.34, -2.29, -5.32], ["Al", -6.85, 2.26, -16.02], ["Al", -4.07, 2.28, -16.02], ["Al", -6.76, 2.29, -10.68], ["Al", -2.69, 0.0, -10.7], ["Al", -4.05, 2.31, -10.7], ["Al", -2.75, 0.06, -5.33], ["Al", -9.3, 6.96, -16.03], ["Al", -5.42, 4.64, -16.01], ["Al", -9.41, 6.91, -10.68], ["Al", -5.37, 4.63, -10.71], ["Al", -14.74, -6.95, -16.02], ["Al", -17.42, -6.96, -10.68], ["Al", -13.41, -9.42, -10.68], ["Al", -14.72, -6.98, -10.68], ["Al", -1.38, 2.25, -16.02], ["Al", -10.7, 4.61, -16.05], ["Al", -12.03, 6.97, -16.04], ["Al", -1.35, 2.32, -10.7], ["Al", -12.05, 6.9, -10.7], ["Al", -1.41, 2.33, -5.35], ["Al", -10.73, 4.65, -5.33], ["Al", -6.73, -11.61, -10.68], ["Al", -9.37, -11.52, -5.34], ["Al", -18.72, -9.31, -5.34], ["Al", -6.7, -11.57, -5.34], ["Al", -4.11, 6.98, -16.01], ["Al", -0.01, 4.65, -16.01], ["Al", -12.08, -11.6, -5.33], ["Al", -12.06, -6.95, -16.02], ["Al", -8.04, -9.3, -16.03], ["Al", -9.4, -6.94, -16.03], ["Zr", -13.38, -4.59, -19.97], ["Zr", -13.42, -4.66, -17.41], ["Zr", -13.4, -1.52, -18.71], ["Zr", -10.65, -3.06, -18.74], ["Zr", -10.73, -9.26, -9.31], ["Zr", -10.76, -9.27, -6.75], ["Zr", -10.73, -6.18, -8.1], ["Zr", -8.04, -7.72, -8.08], ["Zr", -8.07, -4.59, -19.97], ["Zr", -8.06, -4.62, -17.4], ["Zr", -8.07, -1.57, -18.64], ["Zr", -5.36, -3.05, -18.6], ["Zr", -13.41, -4.65, -14.64], ["Zr", -13.39, -4.62, -12.08], ["Zr", -13.38, -1.51, -13.34], ["Zr", -10.71, -3.07, -13.36], ["Zr", -13.38, -4.63, -9.32], ["Zr", -13.41, -4.63, -6.74], ["Zr", -13.38, -1.53, -8.02], ["Zr", -10.73, -3.08, -8.02], ["Zr", -13.42, -4.63, -3.97], ["Zr", -10.7, 0.01, -17.44], ["Zr", -13.4, -1.55, -2.71], ["Zr", -10.71, -3.08, -2.72], ["Zr", -18.77, -4.66, -14.65], ["Zr", -18.75, -4.65, -12.08], ["Zr", -5.36, -6.18, -13.35], ["Zr", -16.07, -3.08, -13.37], ["Zr", -18.76, -4.63, -9.3], ["Zr", -18.74, -4.63, -6.73], ["Zr", -5.4, -6.21, -8.0], ["Zr", -16.08, -3.08, -8.01], ["Zr", -18.73, -4.62, -3.95], ["Zr", -2.68, -4.61, -17.39], ["Zr", -5.42, -6.22, -2.7], ["Zr", -13.39, 1.56, -18.68], ["Zr", -8.06, -4.63, -14.65], ["Zr", -8.03, -4.65, -12.08], ["Zr", -8.07, -1.56, -13.31], ["Zr", -5.38, -3.07, -13.35], ["Zr", -8.02, -4.69, -9.29], ["Zr", -8.02, -4.66, -6.73], ["Zr", -8.03, -1.55, -7.97], ["Zr", -5.39, -3.1, -8.0], ["Zr", -8.04, -4.66, -3.94], ["Zr", -5.43, 0.0, -17.41], ["Zr", -8.07, -1.57, -2.66], ["Zr", -5.39, -3.09, -2.69], ["Zr", -10.7, 0.04, -14.62], ["Zr", -10.76, 0.08, -12.07], ["Zr", -10.73, 3.09, -13.4], ["Zr", -8.1, 1.58, -13.25], ["Zr", -10.72, 0.02, -9.28], ["Zr", -10.71, 0.01, -6.71], ["Zr", -10.69, 3.09, -7.95], ["Zr", -8.09, 1.56, -8.04], ["Zr", -10.7, -0.02, -3.96], ["Zr", -10.72, -0.04, -1.4], ["Zr", -10.71, 3.09, -2.68], ["Zr", -8.04, 1.53, -2.66], ["Zr", -16.06, 0.04, -14.65], ["Zr", -16.06, 0.03, -12.07], ["Zr", -2.67, -1.54, -13.34], ["Zr", -13.4, 1.56, -13.41], ["Zr", -16.07, 0.02, -9.3], ["Zr", -16.07, 0.02, -6.73], ["Zr", -2.69, -1.53, -8.01], ["Zr", -13.41, 1.56, -7.99], ["Zr", -16.07, 0.0, -3.96], ["Zr", -13.37, 4.65, -17.41], ["Zr", -2.7, -1.55, -2.66], ["Zr", -13.38, 1.55, -2.66], ["Zr", -5.52, 0.01, -14.62], ["Zr", -5.39, -0.01, -12.06], ["Zr", -5.42, 3.07, -13.38], ["Zr", -2.69, 1.55, -13.35], ["Zr", -5.39, -0.02, -9.3], ["Zr", -5.39, -0.05, -6.74], ["Zr", -5.38, 3.11, -8.07], ["Zr", -2.68, 1.54, -8.04], ["Zr", -5.38, -0.07, -3.92], ["Zr", -5.38, -0.02, -1.36], ["Zr", -13.41, -10.81, -7.94], ["Zr", -2.68, 1.56, -2.63], ["Zr", -8.08, 4.59, -14.64], ["Zr", -8.03, 4.63, -12.07], ["Zr", -16.1, -6.19, -18.68], ["Zr", -5.37, 6.19, -13.34], ["Zr", -8.0, 4.64, -9.3], ["Zr", -8.05, 4.67, -6.72], ["Zr", -16.09, -6.19, -13.36], ["Zr", -13.4, -7.76, -13.35], ["Zr", -16.07, -9.25, -9.29], ["Zr", -16.05, -9.25, -6.72], ["Zr", -16.08, -6.18, -8.01], ["Zr", -13.36, -7.75, -8.02], ["Zr", -13.36, 4.65, -14.66], ["Zr", -0.04, 0.01, -12.1], ["Zr", -0.01, 3.07, -13.36], ["Zr", -10.72, 6.19, -13.4], ["Zr", -0.07, 0.03, -9.28], ["Zr", -0.03, 0.01, -6.72], ["Zr", -8.05, -10.86, -13.36], ["Zr", -10.73, 6.19, -8.0], ["Zr", -0.01, 0.02, -3.94], ["Zr", 0.01, 0.02, -1.37], ["Zr", -8.06, -10.84, -8.03], ["Zr", -18.76, -7.73, -8.0], ["Zr", -18.75, -4.63, -19.99], ["Zr", -18.76, -4.64, -17.42], ["Zr", -5.36, -6.18, -18.67], ["Zr", -16.08, -3.07, -18.7], ["Zr", -2.71, 4.63, -14.65], ["Zr", -2.7, 4.64, -12.08], ["Zr", -10.73, -6.16, -18.7], ["Zr", -8.04, -7.7, -18.7], ["Zr", -10.74, -9.29, -14.65], ["Zr", -10.73, -9.27, -12.08], ["Zr", -10.72, -6.17, -13.37], ["Zr", -8.05, -7.74, -13.37]]}, "notes_on_the_results": {"doubts": ["The perfect crystal should give zero, but gives 5.9 µΩ·cm in PBEsol and 5.9 µΩ·cm in LDA, as the fit can take low transitions between a crystal's own bands for scattering. This value may be too high by about as much."]}, "run_times": ["relaxations with the learned potential PET-MAD, and not DFT, 4 runs (197 to 210 atoms): 26 to 1,333 s each on 4 vCPUs (AMD EPYC, Intel Xeon).", "PBEsol relaxation, in VASP, 8 runs (197 to 210 atoms): 674 to 6,260 s each on 32 vCPUs (AMD EPYC, Intel Xeon).", "r²SCAN single point with optical matrix elements, in VASP, 6 runs (197 to 210 atoms): 3,980 to 7,612 s each on 32 vCPUs (AMD EPYC, Intel Xeon).", "PBEsol single point with optical matrix elements, in VASP, 6 runs (197 to 210 atoms): 2,214 to 4,433 s each on 32 vCPUs (AMD EPYC, Intel Xeon).", "LDA single point with optical matrix elements, in VASP, 6 runs (197 to 210 atoms): 2,627 to 4,298 s each on 32 vCPUs (AMD EPYC, Intel Xeon)."]}